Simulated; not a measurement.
{"material": "Pd on AlN(000-1)", "family": "contacts to nitride semiconductors", "design": {"semiconductor": "AlN", "face": "(000-1)", "contact": "Pd"}, "name": "Pd on AlN(000-1)", "semiconductor": "AlN", "semiconductor_face": "(000-1)", "contact": "Pd", "contact_structure": "fcc", "contact_space_group": "Fm-3m", "spin": "none, so any magnetic order is left out", "terminating_element": null, "segregated_element": null, "method": "Periodic cells of alternating semiconductor and contact, each with two interfaces and its own orientation of the contact, which takes the strain. The learned potential PET-MAD chose each cell's endings and arrangement. Our DFT code then relaxed all but the semiconductor's middle in r²SCAN (PAW, 480 eV). A barrier joins r²SCAN's Fermi level to the bulk's HSE06 band edges through the electrostatic potential in that middle, with spin–orbit coupling in the valence edge. It is the named face's, and the interface energy is the mean of that face's and the opposite one's. The interface energy is against the bulk semiconductor and the strained contact, whose strain energy is the learned potential's, at the chemical potentials given, which are in the middle of any range that is left free, and against the pure element for any added atoms. That with no reservoir has each cell at the potentials that favour it least, of those that the two crystals allow. A relaxation has settled once its forces are under 0.12 eV/Å and the next step promises under 0.03 eV, or once they are under 0.35 eV/Å and two steps have gained under 0.03 eV.", "check_against_measurements": {"summary": "This method failed its comparison with measurements on such contacts. Against published electron barriers of 13 contacts on GaN and AlN, it was 1.16 eV off (root mean square), though studies of n-type and p-type layers differ by more than that among themselves. Within one study, the difference between two contacts was 1.00 eV off, which is worse than the 0.42 eV of predicting none. AlGaN₂, BN, most compounds and interface energies are unchecked. That comparison came before the search was made to favour stoichiometric faces, and a rerun of most of its cases was still worse than predicting none. The calculated gaps of GaN and AlN are 3.15 and 5.61 eV, against a measured 3.43 (Liu et al., MRS Proceedings) and 6.02 (Physical Review B 82, 075208, 2010). So these values are this method's, and aren't known to be a real contact's.", "properties": {}}, "notes": ["on this polar face the barrier is rough, as the potential's slope in the semiconductor's middle is followed in a straight line to the face", "every interface is clean and at 0 K; the search lets the outer 3 to 4 Å of each crystal mix, which for a reactive metal can take up most or all of the contact, as that may be only 11 Å thick", "the search is short and can miss the lowest arrangement, and the barriers have no image lowering or band bending", "the k-mesh is shifted to leave out the zone's centre, so states at a band's very edge aren't sampled; a negative barrier means that the Fermi level lies in the band, and its size is rough", "VASP supplied the band edges' small steps from the k-mesh to the true extrema, and the spin–orbit shift", "in choosing the cells, any more or less N than a stoichiometric face has was priced at whichever end of the semiconductor's range of chemical potentials favours it least", "the search could add or remove outer atoms, so the element that meets the contact needn't be the one that usually ends this face"], "electron_barrier_eV": 3.8, "hole_barrier_eV": 1.81, "hse06_band_gap_eV": 5.61, "interface_energy_J_per_m2": 1.67, "interface_energy_with_no_reservoir_J_per_m2": 1.8, "values_are": "means over the cells", "cells_without_a_result": 0, "barrier_standard_error_eV": 0.14, "barrier_standard_error_is": "from the 0.27 eV by which such a contact's cells usually scatter", "chemical_potentials_against_the_elements_eV": {"Al": -1.63, "N": -1.63, "Pd": 0.0}, "cells": [{"contact_face": "(111)", "contact_strains_percent": [-0.9, -0.9], "area_angstrom2": 58.5, "formula": "Al63N63Pd54", "electron_barrier_eV": 3.75, "hole_barrier_eV": 1.86, "interface_energy_J_per_m2": 1.73, "rough_electron_barrier_at_the_opposite_face_eV": 3.22, "k_mesh": [4, 4, 1], "largest_force_eV_per_angstrom": 0.065, "relaxation_settled": true, "thickest_mixed_layer_angstrom": 0.0, "contact_atoms": 54, "contact_atoms_over_3.6_angstrom_from_the_semiconductors": 36, "structure_from_the_learned_potential": {"lattice_angstrom": [[6.212, 5.38, 0.0], [-7.765, 2.69, 0.0], [0.055, -1.962, 36.243]], "species": ["Pd", "Pd", "Pd", "Pd", "Pd", "Pd", "Pd", "Pd", "Pd", "Pd", "Pd", "Pd", "Pd", "Pd", "Pd", "Pd", "Pd", "Pd", "Al", "Al", "Al", "Al", "Al", "Al", "Al", "N", "N", "N", "N", "N", "N", "N", "Al", "Al", "Al", "Al", "Al", "Al", "Al", "N", "N", "N", "N", "N", "N", "N", "Al", "Al", "Al", "Al", "Al", "Al", "Al", "N", "N", "N", "N", "N", "N", "N", "Al", "Al", "Al", "Al", "Al", "Al", "Al", "N", "N", "N", "N", "N", "N", "N", "Al", "Al", "Al", "Al", "Al", "Al", "Al", "N", "N", "N", "N", "N", "N", "N", "Al", "Al", "Al", "Al", "Al", "Al", "Al", "N", "N", "N", "N", "N", "N", "N", "Al", "Al", "Al", "Al", "Al", "Al", "Al", "N", "N", "N", "N", "N", "N", "N", "Al", "Al", "Al", "Al", "Al", "Al", "Al", "N", "N", "N", "N", "N", "N", "N", "Al", "Al", "Al", "Al", "Al", "Al", "Al", "N", "N", "N", "N", "N", "N", "N", "Pd", "Pd", "Pd", "Pd", "Pd", "Pd", "Pd", "Pd", "Pd", "Pd", "Pd", "Pd", "Pd", "Pd", "Pd", "Pd", "Pd", "Pd", "Pd", "Pd", "Pd", "Pd", "Pd", "Pd", "Pd", "Pd", "Pd", "Pd", "Pd", "Pd", "Pd", "Pd", "Pd", "Pd", "Pd", "Pd"], "cartesian_positions_angstrom": [[-2.628, 3.453, -14.927], [-2.126, 0.747, -14.925], [-4.719, 1.668, -14.913], [-0.04, 2.553, -14.898], [-5.233, 4.357, -14.887], [2.018, 4.339, -14.885], [-3.158, 6.129, -14.88], [-0.554, 5.248, -14.878], [-7.305, 2.554, -14.877], [-1.605, 2.238, -12.653], [-4.178, 3.157, -12.632], [2.534, 5.852, -12.629], [-2.097, 4.925, -12.572], [5.107, 4.929, -12.561], [0.964, 1.362, -12.537], [0.485, 4.058, -12.536], [3.063, 3.132, -12.523], [-0.045, 6.76, -12.527], [1.546, 2.689, -10.322], [-7.758, 2.689, -10.311], [-0.002, 5.389, -10.307], [-3.107, 5.377, -10.298], [3.129, 5.378, -10.275], [-4.672, 2.67, -10.264], [-1.561, 2.703, -10.248], [3.103, 3.584, -9.686], [0.002, 3.591, -9.681], [-1.555, 6.277, -9.674], [-6.213, 3.588, -9.674], [1.558, 6.264, -9.668], [-1.542, 0.9, -9.668], [-3.119, 3.589, -9.666], [3.104, 3.583, -7.759], [-1.553, 6.278, -7.757], [0.003, 3.591, -7.757], [-6.216, 3.589, -7.755], [1.552, 6.273, -7.752], [-1.549, 0.895, -7.752], [-3.11, 3.589, -7.75], [-1.552, 2.692, -7.18], [3.107, 5.376, -7.178], [-3.108, 5.382, -7.175], [-4.662, 2.689, -7.176], [1.552, 2.691, -7.176], [-0.002, 5.38, -7.174], [-7.764, 2.689, -7.172], [-4.659, 2.69, -5.269], [-3.106, 5.381, -5.269], [-1.552, 2.69, -5.271], [-0.0, 5.38, -5.269], [0.001, -0.0, -5.268], [1.553, 2.69, -5.269], [3.107, 5.379, -5.27], [-6.212, 3.586, -4.684], [3.105, 3.586, -4.684], [-3.106, 3.586, -4.686], [-1.554, 6.276, -4.683], [-1.553, 0.897, -4.685], [-0.0, 3.586, -4.684], [1.553, 6.275, -4.685], [-6.212, 3.586, -2.781], [3.106, 3.586, -2.781], [-3.106, 3.586, -2.781], [-1.553, 6.276, -2.781], [-1.553, 0.897, -2.781], [0.0, 3.586, -2.781], [1.553, 6.276, -2.781], [-4.659, 2.69, -2.193], [-3.106, 5.38, -2.193], [-1.553, 2.69, -2.193], [0.0, 5.38, -2.193], [0.0, 0.0, -2.193], [1.553, 2.69, -2.193], [3.106, 5.38, -2.193], [-4.659, 2.69, -0.294], [-3.106, 5.38, -0.294], [-1.553, 2.69, -0.294], [0.0, 5.38, -0.294], [0.0, 0.0, -0.294], [1.553, 2.69, -0.294], [3.106, 5.38, -0.294], [-6.212, 3.586, 0.294], [3.106, 3.586, 0.294], [-3.106, 3.586, 0.294], [-1.553, 6.276, 0.294], [-1.553, 0.897, 0.294], [0.0, 3.586, 0.294], [1.553, 6.276, 0.294], [-6.212, 3.586, 2.193], [3.106, 3.586, 2.193], [-3.106, 3.586, 2.193], [-1.553, 6.276, 2.193], [-1.553, 0.897, 2.193], [0.0, 3.586, 2.193], [1.553, 6.276, 2.193], [-4.659, 2.69, 2.781], [-3.106, 5.38, 2.781], [-1.553, 2.69, 2.781], [0.0, 5.38, 2.781], [0.0, 0.0, 2.781], [1.553, 2.69, 2.781], [3.106, 5.38, 2.781], [-4.658, 2.685, 4.686], [-3.105, 5.379, 4.682], [-1.551, 2.69, 4.683], [0.0, 5.38, 4.682], [-0.003, 0.002, 4.686], [1.558, 2.692, 4.686], [3.107, 5.379, 4.681], [-6.211, 3.586, 5.261], [3.112, 3.591, 5.275], [-3.105, 3.585, 5.266], [-1.554, 6.276, 5.266], [-1.56, 0.898, 5.276], [0.001, 3.587, 5.266], [1.555, 6.268, 5.276], [-6.211, 3.586, 7.163], [-1.559, 6.277, 7.169], [0.005, 3.592, 7.169], [-3.102, 3.58, 7.169], [3.118, 3.591, 7.183], [1.552, 6.264, 7.183], [-1.562, 0.904, 7.183], [-4.658, 2.679, 7.731], [-0.008, 0.005, 7.731], [1.562, 2.695, 7.732], [-0.014, 5.382, 7.758], [-1.542, 2.701, 7.759], [-3.101, 5.366, 7.758], [3.107, 5.379, 7.808], [-4.669, 2.664, 9.635], [-0.012, 0.02, 9.635], [1.581, 2.688, 9.635], [-0.031, 5.389, 9.674], [-1.525, 2.709, 9.676], [-3.098, 5.343, 9.675], [3.107, 5.377, 9.748], [-6.21, 3.583, 10.097], [-1.592, 6.309, 10.17], [-3.116, 3.53, 10.171], [0.053, 3.601, 10.174], [-1.536, 0.936, 10.196], [1.51, 6.266, 10.198], [3.136, 3.548, 10.199], [-6.211, 3.578, 12.165], [-3.566, 2.854, 12.173], [-1.947, 7.03, 12.173], [0.863, 3.54, 12.174], [-1.098, 1.614, 12.186], [0.7, 6.297, 12.188], [-4.254, 5.512, 12.188], [-1.549, 4.473, 12.367], [3.108, 5.371, 12.443], [0.012, 0.567, 14.475], [-5.156, 2.403, 14.476], [2.05, 2.39, 14.476], [-3.132, 4.223, 14.528], [-0.976, 5.972, 14.529], [-0.54, 3.23, 14.53], [-2.607, 1.521, 14.562], [1.537, 5.037, 14.565], [4.187, 4.179, 14.563], [0.522, 2.084, 16.778], [-2.073, 2.986, 16.809], [4.668, 5.679, 16.802], [-4.659, 3.878, 16.777], [2.063, 6.57, 16.803], [2.594, 3.869, 16.804], [-0.514, 7.467, 16.778], [0.0, 4.769, 16.812], [-2.58, 5.672, 16.81], [-1.02, 1.788, 19.066], [-3.622, 2.684, 19.067], [3.107, 5.373, 19.061], [-6.209, 3.581, 19.056], [0.512, 6.28, 19.072], [1.04, 3.581, 19.072], [-2.068, 7.164, 19.067], [-1.55, 4.474, 19.087], [-4.143, 5.361, 19.068]]}, "structure_relaxed_in_r2scan": {"lattice_angstrom": [[6.212, 5.38, 0.0], [-7.765, 2.69, 0.0], [0.03, -1.965, 36.286]], "species": ["Pd", "Pd", "Pd", "Pd", "Pd", "Pd", "Pd", "Pd", "Pd", "Pd", "Pd", "Pd", "Pd", "Pd", "Pd", "Pd", "Pd", "Pd", "Al", "Al", "Al", "Al", "Al", "Al", "Al", "N", "N", "N", "N", "N", "N", "N", "Al", "Al", "Al", "Al", "Al", "Al", "Al", "N", "N", "N", "N", "N", "N", "N", "Al", "Al", "Al", "Al", "Al", "Al", "Al", "N", "N", "N", "N", "N", "N", "N", "Al", "Al", "Al", "Al", "Al", "Al", "Al", "N", "N", "N", "N", "N", "N", "N", "Al", "Al", "Al", "Al", "Al", "Al", "Al", "N", "N", "N", "N", "N", "N", "N", "Al", "Al", "Al", "Al", "Al", "Al", "Al", "N", "N", "N", "N", "N", "N", "N", "Al", "Al", "Al", "Al", "Al", "Al", "Al", "N", "N", "N", "N", "N", "N", "N", "Al", "Al", "Al", "Al", "Al", "Al", "Al", "N", "N", "N", "N", "N", "N", "N", "Al", "Al", "Al", "Al", "Al", "Al", "Al", "N", "N", "N", "N", "N", "N", "N", "Pd", "Pd", "Pd", "Pd", "Pd", "Pd", "Pd", "Pd", "Pd", "Pd", "Pd", "Pd", "Pd", "Pd", "Pd", "Pd", "Pd", "Pd", "Pd", "Pd", "Pd", "Pd", "Pd", "Pd", "Pd", "Pd", "Pd", "Pd", "Pd", "Pd", "Pd", "Pd", "Pd", "Pd", "Pd", "Pd"], "cartesian_positions_angstrom": [[-2.65, 3.452, -14.94], [-2.134, 0.749, -14.936], [-4.73, 1.658, -14.919], [-0.052, 2.554, -14.916], [-5.249, 4.356, -14.907], [2.008, 4.335, -14.903], [-3.174, 6.128, -14.896], [-0.568, 5.244, -14.892], [-7.312, 2.55, -14.894], [-1.592, 2.254, -12.657], [-4.182, 3.15, -12.638], [2.556, 5.853, -12.63], [-2.103, 4.933, -12.58], [5.13, 4.938, -12.577], [0.981, 1.361, -12.557], [0.487, 4.056, -12.549], [3.069, 3.145, -12.542], [-0.039, 6.752, -12.533], [1.543, 2.69, -10.323], [-7.763, 2.684, -10.313], [-0.002, 5.394, -10.312], [-3.098, 5.374, -10.302], [3.126, 5.38, -10.276], [-4.669, 2.673, -10.272], [-1.561, 2.699, -10.255], [3.106, 3.583, -9.68], [-0.001, 3.593, -9.67], [-1.554, 6.277, -9.654], [-6.214, 3.587, -9.669], [1.558, 6.267, -9.655], [-1.544, 0.899, -9.653], [-3.116, 3.586, -9.653], [3.106, 3.583, -7.766], [-1.552, 6.277, -7.757], [0.002, 3.591, -7.762], [-6.216, 3.587, -7.762], [1.552, 6.273, -7.755], [-1.549, 0.895, -7.754], [-3.109, 3.588, -7.753], [-1.551, 2.692, -7.172], [3.107, 5.376, -7.172], [-3.108, 5.381, -7.169], [-4.662, 2.69, -7.17], [1.553, 2.691, -7.175], [-0.0, 5.379, -7.166], [-7.763, 2.69, -7.165], [-4.66, 2.69, -5.269], [-3.107, 5.381, -5.269], [-1.552, 2.69, -5.27], [-0.0, 5.379, -5.267], [0.001, -0.0, -5.267], [1.553, 2.69, -5.271], [3.106, 5.378, -5.27], [-6.211, 3.588, -4.682], [3.105, 3.586, -4.682], [-3.106, 3.587, -4.683], [-1.553, 6.276, -4.681], [-1.553, 0.897, -4.683], [0.0, 3.586, -4.682], [1.553, 6.276, -4.683], [-6.212, 3.586, -2.781], [3.106, 3.586, -2.781], [-3.106, 3.586, -2.781], [-1.553, 6.276, -2.781], [-1.553, 0.897, -2.781], [0.0, 3.586, -2.781], [1.553, 6.276, -2.781], [-4.659, 2.69, -2.193], [-3.106, 5.38, -2.193], [-1.553, 2.69, -2.193], [0.0, 5.38, -2.193], [0.0, 0.0, -2.193], [1.553, 2.69, -2.193], [3.106, 5.38, -2.193], [-4.659, 2.69, -0.294], [-3.106, 5.38, -0.294], [-1.553, 2.69, -0.294], [0.0, 5.38, -0.294], [0.0, 0.0, -0.294], [1.553, 2.69, -0.294], [3.106, 5.38, -0.294], [-6.212, 3.586, 0.294], [3.106, 3.586, 0.294], [-3.106, 3.586, 0.294], [-1.553, 6.276, 0.294], [-1.553, 0.897, 0.294], [0.0, 3.586, 0.294], [1.553, 6.276, 0.294], [-6.212, 3.586, 2.193], [3.106, 3.586, 2.193], [-3.106, 3.586, 2.193], [-1.553, 6.276, 2.193], [-1.553, 0.897, 2.193], [0.0, 3.586, 2.193], [1.553, 6.276, 2.193], [-4.659, 2.69, 2.781], [-3.106, 5.38, 2.781], [-1.553, 2.69, 2.781], [0.0, 5.38, 2.781], [0.0, 0.0, 2.781], [1.553, 2.69, 2.781], [3.106, 5.38, 2.781], [-4.657, 2.685, 4.684], [-3.105, 5.379, 4.682], [-1.552, 2.689, 4.681], [0.001, 5.379, 4.682], [-0.002, 0.001, 4.684], [1.557, 2.692, 4.684], [3.107, 5.379, 4.681], [-6.21, 3.586, 5.256], [3.112, 3.59, 5.272], [-3.104, 3.585, 5.263], [-1.552, 6.275, 5.262], [-1.558, 0.898, 5.273], [0.002, 3.586, 5.262], [1.556, 6.269, 5.272], [-6.209, 3.585, 7.153], [-1.555, 6.275, 7.162], [0.005, 3.589, 7.162], [-3.101, 3.581, 7.163], [3.119, 3.59, 7.178], [1.555, 6.264, 7.178], [-1.56, 0.902, 7.179], [-4.658, 2.681, 7.729], [-0.002, 0.003, 7.73], [1.563, 2.69, 7.73], [-0.011, 5.379, 7.753], [-1.542, 2.699, 7.756], [-3.098, 5.367, 7.754], [3.109, 5.378, 7.8], [-4.663, 2.668, 9.628], [-0.008, 0.012, 9.628], [1.577, 2.688, 9.628], [-0.022, 5.385, 9.664], [-1.53, 2.705, 9.668], [-3.096, 5.349, 9.665], [3.11, 5.378, 9.741], [-6.208, 3.582, 10.114], [-1.582, 6.302, 10.184], [-3.113, 3.54, 10.182], [0.049, 3.598, 10.184], [-1.529, 0.93, 10.2], [1.515, 6.27, 10.195], [3.133, 3.549, 10.2], [-6.202, 3.585, 12.167], [-3.549, 2.846, 12.181], [-1.942, 7.031, 12.18], [0.863, 3.559, 12.177], [-1.092, 1.614, 12.185], [0.712, 6.303, 12.184], [-4.264, 5.524, 12.184], [-1.556, 4.475, 12.389], [3.116, 5.381, 12.485], [0.003, 0.56, 14.473], [-5.162, 2.4, 14.477], [2.046, 2.391, 14.468], [-3.141, 4.235, 14.532], [-0.976, 5.963, 14.535], [-0.548, 3.228, 14.534], [-2.615, 1.53, 14.589], [1.532, 5.035, 14.577], [4.188, 4.186, 14.582], [0.53, 2.086, 16.774], [-2.065, 2.996, 16.82], [4.679, 5.686, 16.826], [-4.652, 3.881, 16.779], [2.07, 6.567, 16.824], [2.602, 3.87, 16.82], [-0.505, 7.466, 16.781], [0.008, 4.768, 16.826], [-2.57, 5.679, 16.822], [-1.04, 1.786, 19.086], [-3.641, 2.68, 19.08], [3.09, 5.368, 19.085], [-6.232, 3.581, 19.054], [0.496, 6.275, 19.088], [1.019, 3.58, 19.088], [-2.083, 7.162, 19.088], [-1.573, 4.471, 19.099], [-4.162, 5.359, 19.083]]}}, {"contact_face": "(100)", "contact_strains_percent": [-1.7, -2.7], "area_angstrom2": 58.5, "formula": "Al63N63Pd56", "electron_barrier_eV": 3.78, "hole_barrier_eV": 1.82, "interface_energy_J_per_m2": 1.76, "rough_electron_barrier_at_the_opposite_face_eV": 3.11, "k_mesh": [6, 4, 1], "largest_force_eV_per_angstrom": 0.098, "relaxation_settled": true, "thickest_mixed_layer_angstrom": 0.0, "contact_atoms": 56, "contact_atoms_over_3.6_angstrom_from_the_semiconductors": 40, "structure_from_the_learned_potential": {"lattice_angstrom": [[4.659, 2.69, 0.0], [-7.765, 8.069, 0.0], [2.136, -2.746, 36.787]], "species": ["Pd", "Pd", "Pd", "Pd", "Pd", "Pd", "Pd", "Pd", "Pd", "Pd", "Pd", "Pd", "Pd", "Pd", "Pd", "Pd", "Al", "Al", "Al", "Al", "Al", "Al", "Al", "N", "N", "N", "N", "N", "N", "N", "Al", "Al", "Al", "Al", "Al", "Al", "Al", "N", "N", "N", "N", "N", "N", "N", "Al", "Al", "Al", "Al", "Al", "Al", "Al", "N", "N", "N", "N", "N", "N", "N", "Al", "Al", "Al", "Al", "Al", "Al", "Al", "N", "N", "N", "N", "N", "N", "N", "Al", "Al", "Al", "Al", "Al", "Al", "Al", "N", "N", "N", "N", "N", "N", "N", "Al", "Al", "Al", "Al", "Al", "Al", "Al", "N", "N", "N", "N", "N", "N", "N", "Al", "Al", "Al", "Al", "Al", "Al", "Al", "N", "N", "N", "N", "N", "N", "N", "Al", "Al", "Al", "Al", "Al", "Al", "Al", "N", "N", "N", "N", "N", "N", "N", "Al", "Al", "Al", "Al", "Al", "Al", "Al", "N", "N", "N", "N", "N", "N", "N", "Pd", "Pd", "Pd", "Pd", "Pd", "Pd", "Pd", "Pd", "Pd", "Pd", "Pd", "Pd", "Pd", "Pd", "Pd", "Pd", "Pd", "Pd", "Pd", "Pd", "Pd", "Pd", "Pd", "Pd", "Pd", "Pd", "Pd", "Pd", "Pd", "Pd", "Pd", "Pd", "Pd", "Pd", "Pd", "Pd", "Pd", "Pd", "Pd", "Pd"], "cartesian_positions_angstrom": [[0.143, 4.979, -14.496], [-4.909, 8.349, -14.496], [1.488, 2.623, -14.495], [-3.538, 6.004, -14.492], [-1.203, 7.34, -14.491], [-2.187, 3.641, -14.483], [-2.574, 9.69, -14.48], [-0.841, 1.279, -14.474], [-0.365, 3.112, -12.449], [0.986, 0.768, -12.449], [-1.691, 5.478, -12.451], [0.623, 6.843, -12.457], [-5.389, 6.511, -12.448], [-3.052, 7.832, -12.455], [1.947, 4.464, -12.438], [3.309, 2.098, -12.436], [1.571, 2.698, -10.369], [-4.65, 8.081, -10.347], [0.014, 5.379, -10.34], [-3.109, 5.381, -10.294], [-1.554, 8.063, -10.287], [-1.568, 2.682, -10.258], [-3.12, 10.747, -10.256], [1.562, 0.903, -9.702], [0.012, 3.588, -9.701], [-4.652, 6.284, -9.684], [-1.543, 6.275, -9.681], [-3.107, 3.59, -9.665], [-3.103, 8.961, -9.662], [3.104, 3.584, -9.657], [1.556, 0.901, -7.769], [0.005, 3.585, -7.768], [-4.66, 6.282, -7.759], [-1.549, 6.271, -7.758], [-3.111, 3.588, -7.749], [-3.107, 8.96, -7.748], [3.101, 3.583, -7.746], [-1.551, 2.693, -7.18], [-3.108, 5.383, -7.177], [-7.761, 8.069, -7.18], [-1.55, 8.066, -7.178], [0.0, 5.374, -7.175], [-4.663, 8.071, -7.174], [1.549, 2.687, -7.174], [-4.66, 8.07, -5.268], [-3.106, 5.381, -5.27], [-1.551, 8.068, -5.27], [-1.551, 2.691, -5.271], [0.0, 5.377, -5.269], [0.002, 0.0, -5.271], [1.552, 2.688, -5.268], [1.552, 0.896, -4.682], [-4.66, 6.276, -4.683], [-3.106, 8.965, -4.686], [-3.106, 3.586, -4.686], [-1.553, 6.275, -4.684], [3.106, 3.586, -4.687], [-0.0, 3.585, -4.682], [1.553, 0.897, -2.781], [-4.659, 6.276, -2.781], [-3.106, 8.966, -2.781], [-3.106, 3.586, -2.781], [-1.553, 6.276, -2.781], [3.106, 3.586, -2.781], [0.0, 3.586, -2.781], [-4.659, 8.069, -2.193], [-3.106, 5.38, -2.193], [-1.553, 8.069, -2.193], [-1.553, 2.69, -2.193], [0.0, 5.38, -2.193], [0.0, 0.0, -2.193], [1.553, 2.69, -2.193], [-4.659, 8.069, -0.294], [-3.106, 5.38, -0.294], [-1.553, 8.069, -0.294], [-1.553, 2.69, -0.294], [0.0, 5.38, -0.294], [0.0, 0.0, -0.294], [1.553, 2.69, -0.294], [1.553, 0.897, 0.294], [-4.659, 6.276, 0.294], [-3.106, 8.966, 0.294], [-3.106, 3.586, 0.294], [-1.553, 6.276, 0.294], [3.106, 3.586, 0.294], [0.0, 3.586, 0.294], [1.553, 0.897, 2.193], [-4.659, 6.276, 2.193], [-3.106, 8.966, 2.193], [-3.106, 3.586, 2.193], [-1.553, 6.276, 2.193], [3.106, 3.586, 2.193], [0.0, 3.586, 2.193], [-4.659, 8.069, 2.781], [-3.106, 5.38, 2.781], [-1.553, 8.069, 2.781], [-1.553, 2.69, 2.781], [0.0, 5.38, 2.781], [0.0, 0.0, 2.781], [1.553, 2.69, 2.781], [-4.657, 8.066, 4.686], [-3.106, 5.379, 4.687], [-1.551, 8.068, 4.682], [-1.554, 2.692, 4.685], [0.0, 5.381, 4.682], [0.002, -0.001, 4.682], [1.554, 2.69, 4.682], [1.555, 0.896, 5.264], [-4.661, 6.272, 5.277], [-3.103, 8.963, 5.269], [-3.11, 3.587, 5.275], [-1.553, 6.276, 5.274], [3.107, 3.588, 5.263], [0.0, 3.59, 5.267], [3.106, 3.592, 7.165], [-6.207, 8.963, 7.166], [0.001, 3.589, 7.17], [-3.103, 8.965, 7.172], [-1.554, 6.276, 7.177], [-3.11, 3.59, 7.184], [-4.659, 6.271, 7.187], [1.556, 2.687, 7.736], [-1.553, 2.697, 7.742], [4.658, 2.692, 7.739], [-4.652, 8.066, 7.746], [-3.099, 5.384, 7.765], [-0.008, 5.378, 7.776], [-1.559, 8.062, 7.783], [1.571, 2.678, 9.645], [0.001, 0.017, 9.648], [-1.548, 2.701, 9.653], [-4.645, 8.066, 9.658], [-3.094, 5.384, 9.682], [0.012, 5.373, 9.694], [-1.549, 8.076, 9.704], [3.1, 3.604, 10.132], [-6.197, 8.95, 10.132], [-3.1, 3.594, 10.146], [-4.647, 6.275, 10.15], [0.018, 3.558, 10.178], [-3.119, 8.991, 10.192], [-1.553, 6.267, 10.283], [0.393, 2.873, 12.158], [-3.557, 9.71, 12.161], [2.852, 3.994, 12.166], [-6.008, 8.577, 12.171], [-0.955, 5.146, 12.214], [-3.221, 3.706, 12.206], [-4.636, 6.14, 12.212], [-2.273, 7.41, 12.23], [2.298, 2.251, 14.216], [-0.031, 0.907, 14.216], [-1.399, 3.253, 14.229], [0.939, 4.601, 14.233], [-4.125, 7.961, 14.235], [-1.785, 9.312, 14.238], [-0.43, 6.951, 14.253], [-2.78, 5.594, 14.259], [-4.614, 6.111, 16.255], [-5.966, 8.473, 16.242], [0.446, 2.754, 16.244], [-0.919, 5.1, 16.258], [-2.283, 7.454, 16.259], [-3.632, 9.81, 16.247], [2.781, 4.09, 16.241], [-3.246, 3.75, 16.253], [-4.125, 7.959, 18.266], [2.288, 2.245, 18.262], [0.932, 4.597, 18.263], [-0.435, 6.949, 18.267], [-1.796, 9.304, 18.265], [-0.042, 0.9, 18.261], [-1.399, 3.252, 18.263], [-2.765, 5.604, 18.267], [-3.637, 9.807, 20.281], [2.777, 4.096, 20.277], [-3.244, 3.758, 20.274], [-4.614, 6.106, 20.276], [-5.97, 8.459, 20.275], [0.447, 2.748, 20.274], [-0.912, 5.103, 20.279], [-2.28, 7.453, 20.283]]}, "structure_relaxed_in_r2scan": {"lattice_angstrom": [[4.659, 2.69, 0.0], [-7.765, 8.069, 0.0], [2.141, -2.741, 36.867]], "species": ["Pd", "Pd", "Pd", "Pd", "Pd", "Pd", "Pd", "Pd", "Pd", "Pd", "Pd", "Pd", "Pd", "Pd", "Pd", "Pd", "Al", "Al", "Al", "Al", "Al", "Al", "Al", "N", "N", "N", "N", "N", "N", "N", "Al", "Al", "Al", "Al", "Al", "Al", "Al", "N", "N", "N", "N", "N", "N", "N", "Al", "Al", "Al", "Al", "Al", "Al", "Al", "N", "N", "N", "N", "N", "N", "N", "Al", "Al", "Al", "Al", "Al", "Al", "Al", "N", "N", "N", "N", "N", "N", "N", "Al", "Al", "Al", "Al", "Al", "Al", "Al", "N", "N", "N", "N", "N", "N", "N", "Al", "Al", "Al", "Al", "Al", "Al", "Al", "N", "N", "N", "N", "N", "N", "N", "Al", "Al", "Al", "Al", "Al", "Al", "Al", "N", "N", "N", "N", "N", "N", "N", "Al", "Al", "Al", "Al", "Al", "Al", "Al", "N", "N", "N", "N", "N", "N", "N", "Al", "Al", "Al", "Al", "Al", "Al", "Al", "N", "N", "N", "N", "N", "N", "N", "Pd", "Pd", "Pd", "Pd", "Pd", "Pd", "Pd", "Pd", "Pd", "Pd", "Pd", "Pd", "Pd", "Pd", "Pd", "Pd", "Pd", "Pd", "Pd", "Pd", "Pd", "Pd", "Pd", "Pd", "Pd", "Pd", "Pd", "Pd", "Pd", "Pd", "Pd", "Pd", "Pd", "Pd", "Pd", "Pd", "Pd", "Pd", "Pd", "Pd"], "cartesian_positions_angstrom": [[0.133, 4.98, -14.528], [-4.913, 8.338, -14.525], [1.489, 2.622, -14.526], [-3.548, 5.984, -14.52], [-1.224, 7.339, -14.52], [-2.19, 3.63, -14.506], [-2.586, 9.691, -14.503], [-0.839, 1.279, -14.495], [-0.362, 3.126, -12.465], [0.995, 0.772, -12.463], [-1.715, 5.479, -12.471], [0.608, 6.825, -12.468], [-5.405, 6.491, -12.468], [-3.078, 7.826, -12.466], [1.953, 4.462, -12.453], [3.313, 2.103, -12.45], [1.578, 2.703, -10.351], [-4.643, 8.082, -10.334], [0.016, 5.385, -10.328], [-3.105, 5.379, -10.291], [-1.557, 8.069, -10.285], [-1.564, 2.681, -10.259], [-3.12, 10.753, -10.256], [1.565, 0.905, -9.688], [0.013, 3.592, -9.687], [-4.649, 6.284, -9.674], [-1.542, 6.28, -9.669], [-3.099, 3.59, -9.649], [-3.1, 8.97, -9.645], [3.111, 3.589, -9.636], [1.557, 0.901, -7.769], [0.006, 3.587, -7.769], [-4.658, 6.282, -7.762], [-1.548, 6.274, -7.76], [-3.108, 3.589, -7.75], [-3.105, 8.963, -7.748], [3.104, 3.585, -7.743], [-1.548, 2.695, -7.174], [-3.106, 5.384, -7.174], [-7.758, 8.071, -7.173], [-1.548, 8.068, -7.174], [0.001, 5.376, -7.172], [-4.661, 8.071, -7.172], [1.551, 2.688, -7.171], [-4.66, 8.07, -5.268], [-3.106, 5.382, -5.269], [-1.55, 8.069, -5.269], [-1.55, 2.692, -5.269], [0.0, 5.378, -5.268], [0.003, 0.001, -5.268], [1.552, 2.689, -5.268], [1.554, 0.897, -4.682], [-4.658, 6.277, -4.684], [-3.105, 8.966, -4.686], [-3.105, 3.587, -4.686], [-1.552, 6.276, -4.684], [3.106, 3.587, -4.687], [0.001, 3.587, -4.682], [1.553, 0.897, -2.781], [-4.659, 6.276, -2.781], [-3.106, 8.966, -2.781], [-3.106, 3.586, -2.781], [-1.553, 6.276, -2.781], [3.106, 3.586, -2.781], [0.0, 3.586, -2.781], [-4.659, 8.069, -2.193], [-3.106, 5.38, -2.193], [-1.553, 8.069, -2.193], [-1.553, 2.69, -2.193], [0.0, 5.38, -2.193], [0.0, 0.0, -2.193], [1.553, 2.69, -2.193], [-4.659, 8.069, -0.294], [-3.106, 5.38, -0.294], [-1.553, 8.069, -0.294], [-1.553, 2.69, -0.294], [0.0, 5.38, -0.294], [0.0, 0.0, -0.294], [1.553, 2.69, -0.294], [1.553, 0.897, 0.294], [-4.659, 6.276, 0.294], [-3.106, 8.966, 0.294], [-3.106, 3.586, 0.294], [-1.553, 6.276, 0.294], [3.106, 3.586, 0.294], [0.0, 3.586, 0.294], [1.553, 0.897, 2.193], [-4.659, 6.276, 2.193], [-3.106, 8.966, 2.193], [-3.106, 3.586, 2.193], [-1.553, 6.276, 2.193], [3.106, 3.586, 2.193], [0.0, 3.586, 2.193], [-4.659, 8.069, 2.781], [-3.106, 5.38, 2.781], [-1.553, 8.069, 2.781], [-1.553, 2.69, 2.781], [0.0, 5.38, 2.781], [0.0, 0.0, 2.781], [1.553, 2.69, 2.781], [-4.656, 8.068, 4.682], [-3.104, 5.38, 4.684], [-1.55, 8.069, 4.68], [-1.552, 2.693, 4.682], [0.002, 5.382, 4.68], [0.002, -0.0, 4.68], [1.555, 2.691, 4.68], [1.556, 0.896, 5.26], [-4.658, 6.274, 5.27], [-3.101, 8.965, 5.265], [-3.107, 3.588, 5.269], [-1.55, 6.278, 5.269], [3.108, 3.589, 5.26], [0.003, 3.59, 5.264], [3.11, 3.592, 7.159], [-6.204, 8.964, 7.159], [0.005, 3.589, 7.164], [-3.1, 8.967, 7.166], [-1.549, 6.278, 7.171], [-3.106, 3.591, 7.172], [-4.655, 6.273, 7.174], [1.561, 2.687, 7.735], [-1.55, 2.698, 7.738], [4.661, 2.695, 7.737], [-4.649, 8.067, 7.74], [-3.096, 5.384, 7.754], [-0.0, 5.379, 7.766], [-1.553, 8.067, 7.771], [1.573, 2.682, 9.642], [0.004, 0.019, 9.645], [-1.542, 2.706, 9.645], [-4.639, 8.07, 9.648], [-3.086, 5.391, 9.666], [0.012, 5.376, 9.682], [-1.549, 8.076, 9.691], [3.103, 3.61, 10.145], [-6.192, 8.951, 10.144], [-3.097, 3.6, 10.151], [-4.642, 6.277, 10.154], [0.022, 3.563, 10.181], [-3.115, 8.994, 10.191], [-1.546, 6.274, 10.261], [0.38, 2.813, 12.165], [-3.606, 9.73, 12.168], [2.787, 4.028, 12.172], [-6.006, 8.51, 12.175], [-0.962, 5.126, 12.232], [-3.25, 3.725, 12.202], [-4.632, 6.118, 12.206], [-2.285, 7.418, 12.252], [2.285, 2.238, 14.225], [-0.05, 0.905, 14.224], [-1.412, 3.249, 14.25], [0.927, 4.594, 14.243], [-4.132, 7.952, 14.256], [-1.799, 9.312, 14.251], [-0.436, 6.952, 14.269], [-2.781, 5.592, 14.282], [-4.617, 6.108, 16.288], [-5.971, 8.468, 16.267], [0.441, 2.747, 16.27], [-0.922, 5.096, 16.29], [-2.286, 7.455, 16.292], [-3.641, 9.81, 16.273], [2.771, 4.088, 16.265], [-3.252, 3.748, 16.286], [-4.13, 7.959, 18.303], [2.283, 2.244, 18.294], [0.927, 4.595, 18.299], [-0.439, 6.948, 18.305], [-1.798, 9.304, 18.299], [-0.046, 0.897, 18.293], [-1.404, 3.248, 18.299], [-2.769, 5.603, 18.307], [-3.639, 9.809, 20.32], [2.771, 4.093, 20.316], [-3.252, 3.754, 20.317], [-4.616, 6.106, 20.318], [-5.972, 8.46, 20.314], [0.44, 2.745, 20.312], [-0.92, 5.101, 20.319], [-2.283, 7.455, 20.324]]}}, {"contact_face": "(111)", "contact_strains_percent": [-2.7, -2.7], "area_angstrom2": 25.1, "formula": "Al27N27Pd24", "electron_barrier_eV": 3.74, "hole_barrier_eV": 1.87, "interface_energy_J_per_m2": 1.71, "rough_electron_barrier_at_the_opposite_face_eV": 3.23, "k_mesh": [6, 6, 1], "largest_force_eV_per_angstrom": 0.039, "relaxation_settled": true, "thickest_mixed_layer_angstrom": 0.0, "contact_atoms": 24, "contact_atoms_over_3.6_angstrom_from_the_semiconductors": 16, "structure_from_the_learned_potential": {"lattice_angstrom": [[4.659, 2.69, 0.0], [-4.659, 2.69, 0.0], [-0.78, -1.359, 36.471]], "species": ["Pd", "Pd", "Pd", "Pd", "Pd", "Pd", "Pd", "Pd", "Al", "Al", "Al", "N", "N", "N", "Al", "Al", "Al", "N", "N", "N", "Al", "Al", "Al", "N", "N", "N", "Al", "Al", "Al", "N", "N", "N", "Al", "Al", "Al", "N", "N", "N", "Al", "Al", "Al", "N", "N", "N", "Al", "Al", "Al", "N", "N", "N", "Al", "Al", "Al", "N", "N", "N", "Al", "Al", "Al", "N", "N", "N", "Pd", "Pd", "Pd", "Pd", "Pd", "Pd", "Pd", "Pd", "Pd", "Pd", "Pd", "Pd", "Pd", "Pd", "Pd", "Pd"], "cartesian_positions_angstrom": [[2.336, 1.368, -14.956], [-2.323, 1.356, -14.956], [0.018, 2.707, -14.956], [0.01, 0.017, -14.925], [-1.541, 2.706, -12.684], [0.779, 1.366, -12.561], [3.115, 2.693, -12.56], [0.799, 4.054, -12.559], [0.0, 5.379, -10.322], [1.553, 2.689, -10.32], [-1.554, 2.689, -10.237], [0.006, 3.589, -9.674], [3.106, 3.578, -9.674], [1.546, 0.9, -9.673], [3.105, 3.58, -7.756], [0.005, 3.59, -7.756], [1.547, 0.9, -7.755], [-1.554, 2.69, -7.184], [1.552, 2.69, -7.172], [-4.66, 2.69, -7.171], [-1.552, 2.69, -5.274], [0.0, -0.0, -5.268], [1.554, 2.69, -5.268], [1.554, 0.895, -4.684], [-1.553, 0.898, -4.684], [-0.001, 3.585, -4.684], [1.553, 0.897, -2.781], [-1.553, 0.897, -2.781], [0.0, 3.586, -2.781], [-1.553, 2.69, -2.193], [0.0, 0.0, -2.193], [1.553, 2.69, -2.193], [-1.553, 2.69, -0.294], [0.0, 0.0, -0.294], [1.553, 2.69, -0.294], [1.553, 0.897, 0.294], [-1.553, 0.897, 0.294], [0.0, 3.586, 0.294], [1.553, 0.897, 2.193], [-1.553, 0.897, 2.193], [0.0, 3.586, 2.193], [-1.553, 2.69, 2.781], [0.0, 0.0, 2.781], [1.553, 2.69, 2.781], [-1.552, 2.69, 4.677], [0.001, -0.0, 4.687], [1.554, 2.69, 4.687], [1.558, 0.894, 5.27], [-1.552, 0.902, 5.269], [-0.004, 3.583, 5.27], [-1.552, 0.903, 7.174], [-3.1, 3.583, 7.174], [-0.005, 3.583, 7.174], [0.0, -0.0, 7.732], [1.554, 2.69, 7.732], [-1.552, 2.69, 7.801], [1.555, 2.687, 9.633], [0.001, 5.377, 9.634], [-1.552, 2.687, 9.739], [1.52, 0.913, 10.171], [0.035, 3.602, 10.171], [3.107, 3.544, 10.172], [0.685, 3.976, 12.175], [0.877, 1.284, 12.176], [3.112, 2.795, 12.176], [-1.548, 2.685, 12.427], [1.559, 2.688, 14.535], [-0.784, 4.054, 14.588], [-3.114, 2.664, 14.59], [-0.744, 1.341, 14.59], [-2.327, 1.342, 16.894], [0.003, -0.001, 16.89], [0.006, 2.69, 16.892], [2.332, 1.346, 16.892], [0.778, 4.037, 19.206], [3.11, 2.69, 19.206], [-1.547, 2.691, 19.208], [0.781, 1.346, 19.193]]}, "structure_relaxed_in_r2scan": {"lattice_angstrom": [[4.659, 2.69, 0.0], [-4.659, 2.69, 0.0], [-0.809, -1.361, 36.519]], "species": ["Pd", "Pd", "Pd", "Pd", "Pd", "Pd", "Pd", "Pd", "Al", "Al", "Al", "N", "N", "N", "Al", "Al", "Al", "N", "N", "N", "Al", "Al", "Al", "N", "N", "N", "Al", "Al", "Al", "N", "N", "N", "Al", "Al", "Al", "N", "N", "N", "Al", "Al", "Al", "N", "N", "N", "Al", "Al", "Al", "N", "N", "N", "Al", "Al", "Al", "N", "N", "N", "Al", "Al", "Al", "N", "N", "N", "Pd", "Pd", "Pd", "Pd", "Pd", "Pd", "Pd", "Pd", "Pd", "Pd", "Pd", "Pd", "Pd", "Pd", "Pd", "Pd"], "cartesian_positions_angstrom": [[2.329, 1.369, -14.968], [-2.328, 1.354, -14.962], [0.011, 2.706, -14.972], [0.004, 0.015, -14.935], [-1.541, 2.706, -12.674], [0.781, 1.368, -12.565], [3.118, 2.694, -12.558], [0.796, 4.056, -12.566], [-0.0, 5.38, -10.322], [1.553, 2.692, -10.319], [-1.552, 2.692, -10.24], [0.005, 3.59, -9.662], [3.106, 3.583, -9.664], [1.548, 0.9, -9.664], [3.106, 3.58, -7.759], [0.005, 3.59, -7.758], [1.548, 0.901, -7.759], [-1.554, 2.69, -7.178], [1.553, 2.691, -7.167], [-4.658, 2.691, -7.167], [-1.553, 2.69, -5.272], [0.0, 0.001, -5.267], [1.553, 2.69, -5.267], [1.554, 0.897, -4.683], [-1.553, 0.897, -4.683], [-0.001, 3.587, -4.683], [1.553, 0.897, -2.781], [-1.553, 0.897, -2.781], [0.0, 3.586, -2.781], [-1.553, 2.69, -2.193], [0.0, 0.0, -2.193], [1.553, 2.69, -2.193], [-1.553, 2.69, -0.294], [0.0, 0.0, -0.294], [1.553, 2.69, -0.294], [1.553, 0.897, 0.294], [-1.553, 0.897, 0.294], [0.0, 3.586, 0.294], [1.553, 0.897, 2.193], [-1.553, 0.897, 2.193], [0.0, 3.586, 2.193], [-1.553, 2.69, 2.781], [0.0, 0.0, 2.781], [1.553, 2.69, 2.781], [-1.553, 2.689, 4.677], [0.0, -0.0, 4.686], [1.553, 2.689, 4.686], [1.558, 0.894, 5.265], [-1.553, 0.901, 5.266], [-0.004, 3.584, 5.265], [-1.553, 0.903, 7.168], [-3.099, 3.582, 7.168], [-0.006, 3.582, 7.167], [0.001, -0.001, 7.73], [1.553, 2.688, 7.729], [-1.552, 2.689, 7.79], [1.553, 2.689, 9.628], [0.001, 5.379, 9.629], [-1.553, 2.69, 9.726], [1.522, 0.914, 10.18], [0.032, 3.604, 10.181], [3.106, 3.55, 10.176], [0.686, 3.972, 12.182], [0.87, 1.284, 12.183], [3.107, 2.794, 12.175], [-1.554, 2.684, 12.442], [1.578, 2.69, 14.543], [-0.77, 4.055, 14.594], [-3.097, 2.663, 14.599], [-0.724, 1.34, 14.59], [-2.31, 1.339, 16.906], [0.019, -0.003, 16.896], [0.02, 2.69, 16.903], [2.345, 1.345, 16.904], [0.762, 4.036, 19.23], [3.093, 2.688, 19.23], [-1.563, 2.689, 19.229], [0.764, 1.343, 19.212]]}}, {"contact_face": "(311)", "contact_strains_percent": [1.7, -2.7], "area_angstrom2": 50.1, "formula": "Al56N54Pd44", "electron_barrier_eV": 3.93, "hole_barrier_eV": 1.67, "interface_energy_J_per_m2": 1.48, "rough_electron_barrier_at_the_opposite_face_eV": 3.12, "k_mesh": [6, 4, 1], "largest_force_eV_per_angstrom": 0.119, "relaxation_settled": true, "thickest_mixed_layer_angstrom": 0.0, "contact_atoms": 44, "contact_atoms_over_3.6_angstrom_from_the_semiconductors": 26, "structure_from_the_learned_potential": {"lattice_angstrom": [[4.659, 2.69, 0.0], [-4.659, 8.069, 0.0], [1.34, -1.596, 36.609]], "species": ["Pd", "Pd", "Pd", "Pd", "Pd", "Pd", "Pd", "Pd", "Pd", "Pd", "Pd", "Pd", "Al", "Al", "Al", "Al", "Al", "Al", "N", "N", "N", "N", "N", "N", "Al", "Al", "Al", "Al", "Al", "Al", "N", "N", "N", "N", "N", "N", "Al", "Al", "Al", "Al", "Al", "Al", "N", "N", "N", "N", "N", "N", "Al", "Al", "Al", "Al", "Al", "Al", "N", "N", "N", "N", "N", "N", "Al", "Al", "Al", "Al", "Al", "Al", "N", "N", "N", "N", "N", "N", "Al", "Al", "Al", "Al", "Al", "Al", "N", "N", "N", "N", "N", "N", "Al", "Al", "Al", "Al", "Al", "Al", "N", "N", "N", "N", "N", "N", "Al", "Al", "Al", "Al", "Al", "Al", "N", "N", "N", "N", "N", "N", "Al", "Al", "Al", "Al", "Al", "Al", "N", "N", "N", "N", "N", "N", "Al", "Al", "Pd", "Pd", "Pd", "Pd", "Pd", "Pd", "Pd", "Pd", "Pd", "Pd", "Pd", "Pd", "Pd", "Pd", "Pd", "Pd", "Pd", "Pd", "Pd", "Pd", "Pd", "Pd", "Pd", "Pd", "Pd", "Pd", "Pd", "Pd", "Pd", "Pd", "Pd", "Pd"], "cartesian_positions_angstrom": [[-2.292, 4.099, -14.684], [-2.293, 9.479, -14.686], [0.056, 10.834, -14.658], [0.057, 5.455, -14.656], [3.547, 4.76, -12.826], [1.212, 3.425, -12.82], [-3.448, 6.115, -12.816], [-1.112, 7.449, -12.822], [3.525, 2.062, -12.346], [-1.134, 4.752, -12.345], [-3.448, 8.796, -12.295], [1.211, 6.106, -12.294], [1.572, 2.698, -10.341], [-1.536, 8.081, -10.343], [-1.536, 2.701, -10.344], [-3.088, 5.388, -10.34], [-0.017, 10.748, -10.182], [-0.017, 5.369, -10.181], [1.568, 6.282, -9.68], [0.015, 3.562, -9.673], [1.567, 0.903, -9.68], [3.093, 3.61, -9.672], [-1.566, 6.3, -9.671], [0.014, 8.942, -9.672], [-3.098, 8.971, -7.752], [0.001, 8.952, -7.753], [3.095, 3.595, -7.753], [-1.564, 6.286, -7.753], [1.56, 6.281, -7.751], [0.002, 3.572, -7.753], [-0.001, 5.378, -7.194], [-0.001, 10.758, -7.193], [-1.555, 2.692, -7.169], [-3.104, 5.378, -7.169], [1.554, 2.688, -7.169], [-1.555, 8.072, -7.168], [1.554, 8.068, -5.264], [-1.552, 8.07, -5.264], [3.106, 5.38, -5.264], [0.0, 5.38, -5.275], [0.0, 0.0, -5.275], [1.554, 2.689, -5.264], [0.0, 8.968, -4.685], [1.551, 0.895, -4.684], [1.551, 6.274, -4.684], [-1.552, 6.275, -4.685], [3.108, 3.585, -4.685], [-0.0, 3.588, -4.685], [0.0, 8.966, -2.781], [1.553, 0.897, -2.781], [1.553, 6.276, -2.781], [-1.553, 6.276, -2.781], [3.106, 3.586, -2.781], [0.0, 3.586, -2.781], [1.553, 8.069, -2.193], [-1.553, 8.069, -2.193], [3.106, 5.38, -2.193], [0.0, 5.38, -2.193], [0.0, 0.0, -2.193], [1.553, 2.69, -2.193], [1.553, 8.069, -0.294], [-1.553, 8.069, -0.294], [3.106, 5.38, -0.294], [0.0, 5.38, -0.294], [0.0, 0.0, -0.294], [1.553, 2.69, -0.294], [0.0, 8.966, 0.294], [1.553, 0.897, 0.294], [1.553, 6.276, 0.294], [-1.553, 6.276, 0.294], [3.106, 3.586, 0.294], [0.0, 3.586, 0.294], [0.0, 8.966, 2.193], [1.553, 0.897, 2.193], [1.553, 6.276, 2.193], [-1.553, 6.276, 2.193], [3.106, 3.586, 2.193], [0.0, 3.586, 2.193], [1.553, 8.069, 2.781], [-1.553, 8.069, 2.781], [3.106, 5.38, 2.781], [0.0, 5.38, 2.781], [0.0, 0.0, 2.781], [1.553, 2.69, 2.781], [1.554, 8.07, 4.683], [-1.551, 8.069, 4.686], [3.108, 5.378, 4.686], [-0.0, 5.379, 4.684], [-0.001, -0.001, 4.684], [1.555, 2.691, 4.683], [0.003, 8.966, 5.272], [1.552, 0.897, 5.263], [1.552, 6.276, 5.264], [-1.553, 6.275, 5.274], [3.106, 3.585, 5.275], [0.002, 3.586, 5.272], [3.104, 3.583, 7.184], [0.005, 8.967, 7.179], [0.005, 3.587, 7.18], [1.551, 0.899, 7.163], [1.552, 6.278, 7.163], [-1.555, 6.273, 7.182], [-1.558, 2.696, 7.745], [4.666, 2.694, 7.762], [-3.107, 5.369, 7.767], [-1.558, 8.075, 7.744], [1.552, 2.679, 7.769], [0.007, 5.384, 7.76], [-1.535, 2.688, 9.643], [4.655, 2.683, 9.674], [-3.109, 5.379, 9.69], [-1.534, 8.067, 9.64], [1.55, 2.688, 9.693], [-0.003, 5.372, 9.67], [-3.098, 8.953, 10.275], [1.558, 6.265, 10.272], [3.107, 3.59, 10.161], [-0.001, 8.967, 10.178], [-1.55, 6.279, 10.156], [-0.002, 3.588, 10.179], [1.713, 5.951, 12.089], [-2.93, 8.626, 12.089], [2.966, 3.856, 12.227], [-1.683, 6.532, 12.223], [0.044, 8.923, 12.299], [0.042, 3.558, 12.298], [2.555, 1.841, 13.985], [0.224, 5.878, 14.007], [0.223, 0.497, 13.995], [-2.102, 4.528, 13.99], [-2.12, 7.238, 14.752], [2.541, 4.549, 14.759], [0.231, 8.547, 14.867], [0.233, 3.167, 14.866], [-0.947, 5.214, 16.439], [1.397, 6.539, 16.42], [3.71, 2.524, 16.432], [1.395, 1.157, 16.412], [1.389, 3.858, 17.224], [-0.944, 2.51, 17.222], [1.389, 9.238, 17.222], [-0.945, 7.89, 17.22], [4.884, 3.187, 18.833], [2.552, 1.835, 18.833], [-2.105, 4.526, 18.84], [0.227, 5.878, 18.84], [-2.106, 7.216, 19.586], [0.228, 8.568, 19.604], [0.228, 3.187, 19.606], [2.552, 4.525, 19.587], [-0.941, 5.196, 21.272], [1.385, 6.548, 21.27], [3.718, 2.506, 21.267], [1.385, 1.168, 21.265]]}, "structure_relaxed_in_r2scan": {"lattice_angstrom": [[4.659, 2.69, 0.0], [-4.659, 8.069, 0.0], [1.336, -1.596, 36.633]], "species": ["Pd", "Pd", "Pd", "Pd", "Pd", "Pd", "Pd", "Pd", "Pd", "Pd", "Pd", "Pd", "Al", "Al", "Al", "Al", "Al", "Al", "N", "N", "N", "N", "N", "N", "Al", "Al", "Al", "Al", "Al", "Al", "N", "N", "N", "N", "N", "N", "Al", "Al", "Al", "Al", "Al", "Al", "N", "N", "N", "N", "N", "N", "Al", "Al", "Al", "Al", "Al", "Al", "N", "N", "N", "N", "N", "N", "Al", "Al", "Al", "Al", "Al", "Al", "N", "N", "N", "N", "N", "N", "Al", "Al", "Al", "Al", "Al", "Al", "N", "N", "N", "N", "N", "N", "Al", "Al", "Al", "Al", "Al", "Al", "N", "N", "N", "N", "N", "N", "Al", "Al", "Al", "Al", "Al", "Al", "N", "N", "N", "N", "N", "N", "Al", "Al", "Al", "Al", "Al", "Al", "N", "N", "N", "N", "N", "N", "Al", "Al", "Pd", "Pd", "Pd", "Pd", "Pd", "Pd", "Pd", "Pd", "Pd", "Pd", "Pd", "Pd", "Pd", "Pd", "Pd", "Pd", "Pd", "Pd", "Pd", "Pd", "Pd", "Pd", "Pd", "Pd", "Pd", "Pd", "Pd", "Pd", "Pd", "Pd", "Pd", "Pd"], "cartesian_positions_angstrom": [[-2.292, 4.092, -14.685], [-2.292, 9.472, -14.686], [0.06, 10.83, -14.662], [0.06, 5.45, -14.661], [3.532, 4.759, -12.842], [1.206, 3.409, -12.842], [-3.453, 6.099, -12.84], [-1.127, 7.449, -12.84], [3.517, 2.057, -12.346], [-1.142, 4.746, -12.345], [-3.463, 8.786, -12.292], [1.196, 6.095, -12.291], [1.576, 2.704, -10.349], [-1.53, 8.084, -10.348], [-1.53, 2.704, -10.349], [-3.083, 5.394, -10.348], [-0.021, 10.748, -10.192], [-0.021, 5.369, -10.192], [1.569, 6.286, -9.674], [0.018, 3.562, -9.656], [1.569, 0.906, -9.674], [3.093, 3.617, -9.655], [-1.566, 6.306, -9.654], [0.018, 8.942, -9.655], [-3.096, 8.972, -7.762], [0.004, 8.953, -7.759], [3.096, 3.597, -7.758], [-1.563, 6.287, -7.758], [1.562, 6.282, -7.762], [0.004, 3.573, -7.759], [0.001, 5.381, -7.187], [0.001, 10.761, -7.187], [-1.554, 2.694, -7.162], [-3.103, 5.377, -7.162], [1.556, 2.688, -7.162], [-1.554, 8.074, -7.162], [1.554, 8.069, -5.265], [-1.553, 8.071, -5.265], [3.106, 5.381, -5.265], [0.001, 5.38, -5.277], [0.001, 0.001, -5.277], [1.554, 2.689, -5.265], [0.001, 8.968, -4.683], [1.551, 0.896, -4.682], [1.551, 6.276, -4.682], [-1.551, 6.276, -4.683], [3.108, 3.586, -4.683], [0.001, 3.589, -4.683], [0.0, 8.966, -2.781], [1.553, 0.897, -2.781], [1.553, 6.276, -2.781], [-1.553, 6.276, -2.781], [3.106, 3.586, -2.781], [0.0, 3.586, -2.781], [1.553, 8.069, -2.193], [-1.553, 8.069, -2.193], [3.106, 5.38, -2.193], [0.0, 5.38, -2.193], [0.0, 0.0, -2.193], [1.553, 2.69, -2.193], [1.553, 8.069, -0.294], [-1.553, 8.069, -0.294], [3.106, 5.38, -0.294], [0.0, 5.38, -0.294], [0.0, 0.0, -0.294], [1.553, 2.69, -0.294], [0.0, 8.966, 0.294], [1.553, 0.897, 0.294], [1.553, 6.276, 0.294], [-1.553, 6.276, 0.294], [3.106, 3.586, 0.294], [0.0, 3.586, 0.294], [0.0, 8.966, 2.193], [1.553, 0.897, 2.193], [1.553, 6.276, 2.193], [-1.553, 6.276, 2.193], [3.106, 3.586, 2.193], [0.0, 3.586, 2.193], [1.553, 8.069, 2.781], [-1.553, 8.069, 2.781], [3.106, 5.38, 2.781], [0.0, 5.38, 2.781], [0.0, 0.0, 2.781], [1.553, 2.69, 2.781], [1.553, 8.071, 4.684], [-1.552, 8.069, 4.688], [3.107, 5.379, 4.688], [-0.001, 5.38, 4.685], [-0.002, 0.001, 4.685], [1.553, 2.692, 4.684], [0.002, 8.968, 5.268], [1.552, 0.898, 5.261], [1.552, 6.278, 5.261], [-1.554, 6.276, 5.271], [3.105, 3.586, 5.272], [0.002, 3.588, 5.269], [3.104, 3.585, 7.182], [0.004, 8.97, 7.175], [0.004, 3.589, 7.176], [1.55, 0.901, 7.162], [1.551, 6.28, 7.162], [-1.555, 6.275, 7.181], [-1.557, 2.699, 7.74], [4.665, 2.695, 7.758], [-3.109, 5.372, 7.761], [-1.558, 8.078, 7.739], [1.55, 2.682, 7.763], [0.006, 5.385, 7.756], [-1.536, 2.691, 9.639], [4.652, 2.689, 9.672], [-3.108, 5.384, 9.682], [-1.536, 8.07, 9.637], [1.551, 2.694, 9.684], [-0.007, 5.378, 9.67], [-3.1, 8.96, 10.263], [1.557, 6.271, 10.261], [3.104, 3.597, 10.158], [-0.001, 8.971, 10.182], [-1.554, 6.286, 10.155], [-0.001, 3.592, 10.182], [1.708, 5.97, 12.078], [-2.94, 8.652, 12.078], [2.944, 3.874, 12.236], [-1.707, 6.556, 12.234], [0.041, 8.915, 12.302], [0.043, 3.546, 12.302], [2.559, 1.825, 13.979], [0.237, 5.866, 13.993], [0.236, 0.485, 13.984], [-2.099, 4.513, 13.982], [-2.101, 7.213, 14.767], [2.559, 4.523, 14.771], [0.236, 8.546, 14.863], [0.237, 3.166, 14.862], [-0.937, 5.199, 16.418], [1.399, 6.536, 16.418], [3.722, 2.509, 16.413], [1.398, 1.155, 16.412], [1.401, 3.854, 17.236], [-0.938, 2.505, 17.236], [1.401, 9.234, 17.235], [-0.938, 7.884, 17.236], [4.882, 3.181, 18.819], [2.552, 1.831, 18.819], [-2.106, 4.521, 18.823], [0.224, 5.871, 18.823], [-2.106, 7.216, 19.606], [0.231, 8.561, 19.628], [0.231, 3.181, 19.629], [2.554, 4.526, 19.607], [-0.945, 5.186, 21.255], [1.378, 6.542, 21.258], [3.714, 2.496, 21.252], [1.378, 1.162, 21.255]]}}], "notes_on_the_results": {"notes": ["the search could add or remove atoms at the chemical potentials given, as if from a reservoir, and the interface energy includes what that gained; had the two crystals been their only source, with pure elements left over, the same cells would give 1.80 J/m², or less if those elements reacted in turn"]}, "run_times": ["structure search with the learned potential PET-MAD, 7 runs (78 to 182 atoms): 458 to 799 s each on 16 vCPUs (AMD EPYC, Intel Xeon).", "r²SCAN relaxation in our DFT code, 4 runs (78 to 182 atoms): 89 to 385 s each on 16 vCPUs (AMD EPYC).", "r²SCAN single point in our DFT code (180 atoms): 919 s on 16 vCPUs (AMD EPYC).", "r²SCAN single point in our DFT code, 3 runs (78 to 182 atoms): 65 to 359 s each on 16 vCPUs (AMD EPYC, Intel Xeon)."]}